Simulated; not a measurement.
{"formula": "Ta4CuGe", "space_group": "I422", "property": "relaxed structure and formation energy", "method": {"name": "r²SCAN", "program": "dft", "known_error": "On alloys and other crystals with few anions or none in our tests, it missed measured formation enthalpies by 0.05 eV per atom and volumes by 1.5% on average. Its competing phases and elements may have used any of our builds. Put on one zero, their energies agreed within 0.13 meV per atom in nine of ten, but about one magnetic run in fifty ended in another state."}, "notes": ["A learned potential took the relaxation's first steps, and DFT finished it. No distortion of lower symmetry was looked for, except any that an order of spins or orbitals brings, so the crystal may be unstable against one.", "The values with spin–orbit coupling rest on a further run, with no atom moved. All the others leave it out.", "The hull is built from a list of measured and predicted phases of these elements, in the same method. Most of those were relaxed by a learned potential and then loosely by DFT, which in a few left the potential's cell as it was.", "In our tests the cohesive energies of 22 transition metals missed by 0.4 eV per atom on average, and a compound carries its elements' errors in proportion.", "The states at the Fermi level are averaged over about 0.1 eV.", "The formation energy is relative to bcc Ta, fcc Cu and diamond Ge.", "Our list of phases has no other structure of this formula, so none was compared."], "structure": {"cell": {"a": 6.235, "c": 5.023}, "sites": [["Ta", "8j", 0.1574, 0.6574, 0.25], ["Cu", "2a", 0, 0, 0], ["Ge", "2b", 0, 0, 0.5]], "relaxed_in": "r²SCAN", "before_relaxation": {"source": "a guess, made by putting other elements into another crystal's structure, and relaxing or resizing it with learned potentials", "space_group": "I422", "cell": {"a": 6.285, "c": 4.96}, "sites": [["Ta", "8j", 0.1546, 0.6546, 0.25], ["Cu", "2a", 0, 0, 0], ["Ge", "2b", 0, 0, 0.5]]}}, "values": {"formation_energy_eV_per_atom": -0.256, "energy_above_hull_meV_per_atom": 0, "cohesive_energy_eV_per_atom": 6.86, "band_gap_eV": 0.0, "states_at_fermi_level_per_eV_per_atom": 0.51, "unenhanced_sommerfeld_coefficient_mJ_per_K2_per_mol_of_atoms": 1.21, "density_g_per_cm3": 14.62, "volume_Å3_per_atom": 16.28, "magnetic_order": "none", "formation_energy_with_spin_orbit_eV_per_atom": -0.262, "band_gap_with_spin_orbit_eV": 0.0, "states_at_fermi_level_with_spin_orbit_per_eV_per_atom": 0.54, "dimensions_of_bonding": 3, "is_polar": false, "nearest_neighbours_Å": {"Cu–Ge": 2.51, "Ta–Ge": 2.67}, "neighbours": {"Ta": "2 Ge at 2.67 Å, 2 Cu at 2.67 Å and 11 Ta at 2.78 to 3.32 Å", "Cu": "2 Ge at 2.51 Å and 8 Ta at 2.67 Å", "Ge": "2 Cu at 2.51 Å and 8 Ta at 2.67 Å"}, "lowest_mixture_of_other_formulas": [{"formula": "Ta3Ge", "space_group": "P4_2/n", "share_of_atoms": 0.667, "formation_energy_eV_per_atom": -0.329, "structure_is_from": "the Materials Project"}, {"formula": "Ta", "space_group": "P-42_1m", "share_of_atoms": 0.167, "formation_energy_eV_per_atom": -0.01, "lies_below_the_elements_reference": true, "structure_is_from": "the Materials Project"}, {"formula": "Cu", "share_of_atoms": 0.167}], "energy_above_that_mixture_meV_per_atom": -35}, "notes_on_the_results": {"notes": ["The relaxed crystal is itself among the listed phases, one built by analogy with a form of Zr₄CuGe.", "No lower state came from starting with parallel spins."]}, "run_times": {"relaxation_and_ground_state": ["The learned potential PET-MAD, first guess at the structure, which DFT may not use (6 atoms): 11 s on 4 vCPUs (Intel Xeon).", "r²SCAN single point, 5 runs (6 atoms): from 8 s (7×7×7 k-mesh, light settings) to 16 s (864 k-points) on 4 vCPUs (AMD EPYC), summing to 60 s.", "r²SCAN relaxation (6 atoms, 360 k-points, 5 steps): 17 s on 4 vCPUs (AMD EPYC).", "r²SCAN single point with band energies (6 atoms, 8×8×8 k-mesh, bands at 216 k-points): 23 s on 4 vCPUs (AMD EPYC).", "r²SCAN single point with density of states (6 atoms, 6×6×6 k-mesh, 12×12×12 k-mesh for the density of states): 16 s on 4 vCPUs (AMD EPYC).", "r²SCAN+SOC single point with density of states (6 atoms, 6×6×6 k-mesh, 12×12×12 k-mesh for the density of states): 17 s on 16 vCPUs (AMD EPYC).", "Together these used 13 vCPU-minutes."]}}